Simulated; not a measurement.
{"formula": "MgPt6Ge", "space_group": "P4/mmm", "property": "plasma frequency and Fermi velocity", "method": {"name": "r²SCAN", "program": "The DFT code and BoltzTraP2 26.3.1", "known_error": "In our tests on 28 metals, its plasma frequencies missed the measured ones by 13% in the median and were mostly too high, most of all in the magnets Fe and FeSn, at 1.7 and 2.6 times the measured."}, "notes": ["BoltzTraP2 interpolated the bands from 405 irreducible k-points. The sums over the Fermi surface are at 300 K, without spin–orbit coupling. The plasma frequency is Drude's, unscreened. All electrons are taken to have one mean free path λ, which isn't calculated. Correlations that make electrons heavier are left out."], "values": {"plasma_frequency_eV": 4.33, "rms_fermi_velocity_1e5_m_per_s": 4.08, "resistivity_times_mean_free_path_1e-16_ohm_m2": 11.3, "lowest_plasma_frequency_eV": 4.3, "highest_plasma_frequency_eV": 4.4, "resistivity_times_mean_free_path_along_best_axis_1e-16_ohm_m2": 10.9, "resistivity_times_mean_free_path_along_worst_axis_1e-16_ohm_m2": 11.5}, "structure": {"cell": {"a": 3.919, "c": 7.885}, "sites": [["Mg", "1a", 0, 0, 0], ["Pt", "1c", 0.5, 0.5, 0], ["Pt", "1d", 0.5, 0.5, 0.5], ["Pt", "4i", 0, 0.5, 0.2501], ["Ge", "1b", 0, 0, 0.5]], "relaxed_in": "r²SCAN", "starting_structure": "a calculated one from the Alexandria database"}, "ground_state": {"method": "r²SCAN", "program": "dft", "energy_above_hull_meV_per_atom": 36, "magnetic_order": "none"}, "notes_on_the_results": {"notes": ["The plasma frequency is 4.30 eV in the ab plane and 4.40 along c, with a root mean square of 4.33. On their own k-mesh, these sums have 0.65 states per eV and atom at the Fermi level.", "The resistivity times λ is 11.5 × 10⁻¹⁶ Ω m² in the ab plane and 10.9 along c, with a harmonic mean of 11.3."]}, "run_times": {"this_property": ["r²SCAN single point with band energies, 2 runs (8 atoms, 384 k-points): 12 s (bands at 72 k-points) and 15 s (bands at 168 k-points) on 4 vCPUs (AMD EPYC).", "r²SCAN single point with band energies, 3 runs (8 atoms, 384 k-points): from 8 s (bands at 405 k-points) to 13 s (bands at 320 k-points) on 16 vCPUs (AMD EPYC), summing to 32 s.", "BoltzTraP2, band interpolation and Boltzmann transport, 3 runs (8 atoms, 8 bands): from 4 s (72 irreducible k-points) to 6 s (405 irreducible k-points) on 4 vCPUs (Intel Xeon), summing to 15 s.", "Together these used 11 vCPU-minutes."]}}